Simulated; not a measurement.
{"formula": "Cu(NO3)2", "space_group": "Pmn2_1", "property": "vacancy", "of": {"defect": "Cu vacancy", "charge": 0}, "method": {"name": "r²SCAN supercell, relaxed in a fixed cell", "program": "dft", "known_error": "In 25 pure metals the vacancy's energy was 0.3 eV from the measured one on average and up to 1.1 eV off, and five vacancies other than O's in compounds with a gap were 0.2 to 1.1 eV too low; no alloy or metallic compound was checked, and of magnetic compounds only two oxides, whose O vacancies were 0.3 and 0.9 eV too high."}, "notes": ["Only the neutral defect was calculated, though in a crystal with a gap a charged one may cost less.", "The remaining notes are on the crystal's structure and ground state.", "r²SCAN can choose the wrong magnetic order, or give one to a crystal that really has none."], "caution": "Some of these results are doubtful; see the notes after them.", "values": {"formation_energy_with_its_atom_put_in_its_element_eV": null, "element_as": null, "change_of_net_moment_muB": null}, "structure": {"cell": {"a": 11.124, "b": 5.077, "c": 8.361}, "sites": [["Cu", "4b", 0.249, 0.2259, 0], ["N", "2a", 0, 0.2296, 0.0412], ["N", "2a", 0, 0.7812, 0.4735], ["N", "4b", 0.2105, 0.23, 0.67], ["O", "2a", 0, 0.0483, 0.9463], ["O", "2a", 0, 0.6658, 0.6002], ["O", "4b", 0.0962, 0.332, 0.0951], ["O", "4b", 0.096, 0.8489, 0.401], ["O", "4b", 0.2015, 0.3799, 0.7896], ["O", "4b", 0.2118, 0.3202, 0.5339], ["O", "4b", 0.2182, 0.9838, 0.6949]], "relaxed_in": "r²SCAN", "starting_structure": "a calculated one from the Materials Project"}, "ground_state": {"method": "r²SCAN", "program": "dft", "energy_above_hull_meV_per_atom": 0, "magnetic_order": "antiferromagnetic"}, "notes_on_the_results": {"notes": ["Those differ slightly, which adds to the error of any difference between the runs, and can by itself fail a check.", "Its energy isn't settled. It changes the moments of atoms over 5.0 Å away by up to 0.7 μB, so the supercell has left the crystal's magnetic state. In a supercell of 72 atoms that repeats every 9.8 Å, the calculation gave 3.44 eV for the vacancy, against fcc Cu (space group Fm-3m). The cell's net moment changed by 1.00 μB. A lone vacancy's energy in this crystal may be very different, so nothing here counts as a value. A learned potential (PET-OMat) gave DFT its first guess. Four further starting structures for DFT had a new bond between two of the vacancy's anions. Those gave no clearly lower form.", "The remaining notes are on the crystal's structure and ground state.", "Without a U, the gap in r²SCAN of a compound with moments on an open d shell can be several times too narrow."]}, "run_times": {"this_property": ["The learned potential PET-OMat, relaxations of a supercell with a vacancy (71 atoms, 1 defect position): 5.2 min on 16 vCPUs (AMD EPYC).", "r²SCAN relaxation in a fixed cell, 6 runs (8 k-points, spin-polarised): from 54 s (72 atoms, 7 steps) to 2.6 min (71 atoms, 12 steps) on 16 vCPUs (AMD EPYC), summing to 12 min.", "r²SCAN single point, 11 runs (spin-polarised): from 14 s (36 atoms, 16 k-points) to 73 s (71 atoms, 16 k-points) on 16 vCPUs (AMD EPYC), summing to 7.8 min.", "r²SCAN relaxation in a fixed cell (71 atoms, 8 k-points, spin-polarised, 16 steps): 21 min on 16 vCPUs (AMD EPYC).", "Together these used 12 vCPU-hours.", "Its runs, timed or not, include those on the perfect crystal, but not any shared ones behind its element's energy."]}}